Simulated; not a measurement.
{"formula": "YCuIn", "space_group": "P-62m", "property": "electron–phonon coupling and superconductivity", "method": {"name": "Harmonic phonons and their coupling to the electrons by linear response in r²SCAN, without spin–orbit coupling, and then the isotropic Eliashberg equations, with an assumed μ* of 0.13, the conventional value (arXiv:cond-mat/9604124), which we take at the phonons' root mean square energy", "program": "dft", "known_error": "In our tests on 39 superconductors it gave 0.3 to 5.5 times the measured transition temperature, and typically 1.3 times, on 20 its λ was typically 1.5 times the value inferred from experiment, and a few metals that hardly superconduct, or don't, got transitions of up to 12 K."}, "notes": ["The mesh of phonons stands for a supercell 12 Å wide. The electrons' smearing of 0.4 eV, with which the phonons were calculated, can hide a weak charge-density wave. For the sums over the Fermi surface, the phonons and their coupling were interpolated onto a much denser mesh.", "A transition temperature of zero means that none was found down to 0.1 K."], "caution": "Some of these results are doubtful; see the notes after them.", "structure": {"cell": {"a": 7.488, "c": 3.878}, "sites": [["Y", "3f", 0.4096, 0, 0], ["Cu", "1a", 0, 0, 0], ["Cu", "2d", "1/3", "2/3", 0.5], ["In", "3g", 0.7449, 0, 0.5]], "relaxed_in": "r²SCAN", "starting_structure": "a calculated one from the Materials Project"}, "values": {"electron_phonon_coupling_lambda": 0.24, "lambda_by_the_element_that_moves": {"Y": 0.07, "Cu": 0.08, "In": 0.09}, "three_lowest_branches_share_of_lambda_percent": 32, "most_strongly_coupled_share_of_the_zone_that_gives_half_of_lambda_percent": 40, "superconducting_temperature_K": 0.0, "superconducting_temperature_at_other_mu_star_K": {"0.10": 0, "0.16": 0}, "superconducting_temperature_anisotropic_K": 0.0, "sommerfeld_coefficient_with_phonon_enhancement_mJ_per_K2_per_mol_of_formula_units": 3.3, "states_of_both_spins_at_fermi_level_per_eV_per_atom": 0.38, "plasma_energy_eV": 3.7, "root_mean_square_fermi_speed_1e6_m_per_s": 0.54, "coupling_weighted_logarithmic_mean_phonon_energy_meV": 12, "coupling_weighted_root_mean_square_phonon_energy_meV": 14, "lambda_times_mean_square_phonon_energy_meV2": 44, "phonon_energy_below_which_half_of_lambda_lies_meV": 12, "highest_phonon_energy_meV": 24}, "ground_state": {"method": "r²SCAN", "program": "dft", "energy_above_hull_meV_per_atom": 0, "magnetic_order": "none"}, "notes_on_the_results": {"notes": ["With an eighth of the points on the mesh for the Fermi surface, λ comes out 8% higher. The density of states on the mesh for the Fermi surface is 5% below the converged one, so λ is probably about as much too low. The figure that is given for the states at the Fermi level is the converged one, and not the mesh's. The phonons' own mesh wasn't refined. At q = (0, 0, 0.5) and q = (0.5, 0, 0.5) in the reciprocal axes of the cell that is given, where a distortion would double the primitive cell, the phonons are merely interpolated, so an instability there could be missed."]}, "run_times": {"this_property": ["r²SCAN single point, 2 runs (9 atoms): 10 s (54 k-points) and 29 s (637 k-points) on 4 vCPUs (AMD EPYC).", "r²SCAN relaxation (9 atoms, 250 k-points, 6 steps): 39 s on 4 vCPUs (AMD EPYC).", "r²SCAN relaxation (9 atoms, 637 k-points, 5 steps): 17 s on 16 vCPUs (AMD EPYC).", "r²SCAN DFPT electron–phonon coupling with its ground state, Boltzmann resistivity and Eliashberg equations (9 atoms, 324 k-points, 12-point q-mesh, 6,144-point fine k- and q-mesh): 92 min on 60 vCPUs (Intel Xeon).", "Together these used 93 vCPU-hours."]}}